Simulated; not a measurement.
{"formula": "Mg2Ru12P7", "space_group": "P-6", "property": "Bader charges", "method": {"name": "r²SCAN, with Bader's analysis of the density", "program": "our DFT code", "known_error": "In our tests on over 100 crystals, our DFT code's and VASP's mean charges of an element differed by 0.01 e in the median, and by about 0.3 e at most, in perchlorates, where our DFT code's match a calculation with all the electrons."}, "notes": ["Sites are numbered by element in the order of the structure's list, and are given only where an element's atoms differ by 0.05 e or more.", "A Bader charge is not an oxidation state: in a salt it's usually smaller, and in an alloy it also counts how the atoms share the space.", "Our own script averages the atoms' charges, and gives any maximum of the density on a bond between two like atoms of a non-metal or metalloid to those atoms.", "Electrons between the atoms, as in an electride, count as an atom's unless the density has a maximum there."], "caution": "The crystal's structure or ground state is in some doubt; see the notes after the results.", "values": {"mean_charges_e": {"Mg": 1.61, "Ru": -0.11, "P": -0.27}, "charges_of_unlike_sites_e": {"Ru1": -0.25, "Ru2": -0.07, "Ru3": -0.27, "Ru4": 0.14, "P1": -0.1, "P2": -0.3, "P3": -0.29}, "mean_basin_volumes_Å3": {"Mg": 6.0, "Ru": 15.6, "P": 13.1}}, "structure": {"cell": {"a": 9.397, "c": 3.798}, "sites": [["Mg", "1a", 0, 0, 0], ["Mg", "1d", "1/3", "2/3", 0.5], ["Ru", "3j", 0.1238, 0.4256, 0], ["Ru", "3j", 0.3971, 0.1967, 0], ["Ru", "3k", 0.0337, 0.793, 0.5], ["Ru", "3k", 0.5411, 0.4539, 0.5], ["P", "1e", "2/3", "1/3", 0], ["P", "3j", 0.0596, 0.6359, 0], ["P", "3k", 0.2772, 0.0297, 0.5]], "relaxed_in": "r²SCAN", "starting_structure": "a calculated one from the Alexandria database"}, "ground_state": {"method": "r²SCAN", "program": "our DFT code", "energy_above_hull_meV_per_atom": 7, "magnetic_order": "none"}, "notes_on_the_results": {"notes": ["The remaining notes are on the crystal's structure and ground state.", "Started from a learned potential's guess instead, DFT relaxes the crystal into another form, with space group P-6 and 13.88 Å³ per atom, which is 7 meV per atom lower.", "The crystal lies 7 meV per atom above another structure of this formula, one from Alexandria in space group P-6 too but with its atoms arranged differently."]}, "run_times": {"this_property": ["Our DFT code, r²SCAN single point with Bader charges (21 atoms, 351 k-points): 34 s on 16 vCPUs (AMD EPYC)."]}}